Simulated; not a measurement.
{"formula": "BaCu2GeS4", "space_group": "P3_121", "property": "infrared spectrum", "method": {"name": "r²SCAN, from the harmonic vibrations at Γ and the Born charges", "program": "dft", "known_error": "In our tests of r²SCAN on 200 measured infrared and Raman lines of 41 crystals, half of the frequencies were within 1.6% and nine in ten within 7%, soft ones worst, but no intensity was compared with a measurement."}, "notes": ["By symmetry, the optical modes are 11A1, seen in Raman spectra alone; 12A2, seen in infrared spectra alone; and 23E, seen in both Raman and infrared spectra.", "Only a few kinds of bond are examined in naming a mode's motion, so it may also stretch others.", "The lines are at their harmonic, transverse frequencies. Stability away from Γ wasn't calculated. Intensities are areas, averaged over directions and for a mole of the formula as it's written. A relative one has the largest as 100, and is null where symmetry forbids the line. Brackets give the direction of the field that is absorbed. Only the main shares of the kinetic energy are given.", "The remaining notes are on the crystal's structure and ground state.", "A measured crystal that otherwise matches it is reported with a distortion to a lower symmetry, which the calculated one lacks.", "r²SCAN puts Cu's and Ag's filled d levels too high, so such a compound's gap is typically 0.6 to 1.1 eV too narrow, and can close."], "caution": "Some of these results are doubtful; see the notes after them.", "structure": {"cell": {"a": 6.229, "c": 15.446}, "sites": [["Ba", "3a", 0.4318, 0, "1/3"], ["Cu", "6c", 0.0684, 0.4218, 0.4221], ["Ge", "3b", 0.2886, 0, "5/6"], ["S", "6c", 0.0461, 0.5306, 0.0528], ["S", "6c", 0.0944, 0.7632, 0.498]], "relaxed_in": "r²SCAN", "starting_structure": "a measured one from the Crystallography Open Database"}, "values": {"infrared_active_lines": 35, "strongest_line_cm-1": 386, "its_intensity_km_per_mol": 314, "total_intensity_km_per_mol": 1783, "highest_polar_longitudinal_frequency_cm-1": 401, "lines": [{"frequency_cm-1": 48, "symmetry": "A1", "relative_intensity": null, "raman_active": true, "kinetic_energy": "Ba 50%, Cu 26%, S 16%"}, {"frequency_cm-1": 54, "symmetry": "E (⊥ c)", "relative_intensity": 0, "raman_active": true, "kinetic_energy": "Ba 37%, Cu 32%, S 20%"}, {"frequency_cm-1": 61, "symmetry": "A2 (∥ c)", "relative_intensity": 0, "raman_active": false, "kinetic_energy": "Ba 50%, Cu 24%, S 19%"}, {"frequency_cm-1": 68, "symmetry": "A2 (∥ c)", "relative_intensity": 1, "raman_active": false, "kinetic_energy": "Cu 43%, Ba 27%, S 22%"}, {"frequency_cm-1": 70, "symmetry": "A1", "relative_intensity": null, "raman_active": true, "kinetic_energy": "Ba 43%, Cu 38%"}, {"frequency_cm-1": 72, "symmetry": "E (⊥ c)", "relative_intensity": 2, "raman_active": true, "kinetic_energy": "Cu 53%, Ba 36%"}, {"frequency_cm-1": 79, "symmetry": "E (⊥ c)", "relative_intensity": 4, "raman_active": true, "kinetic_energy": "Cu 71%, Ba 19%"}, {"frequency_cm-1": 80, "symmetry": "E (⊥ c)", "relative_intensity": 1, "raman_active": true, "kinetic_energy": "Cu 50%, Ba 39%"}, {"frequency_cm-1": 84, "symmetry": "A1", "relative_intensity": null, "raman_active": true, "kinetic_energy": "Cu 87%"}, {"frequency_cm-1": 91, "symmetry": "A1", "relative_intensity": null, "raman_active": true, "kinetic_energy": "Cu 78%"}, {"frequency_cm-1": 94, "symmetry": "E (⊥ c)", "relative_intensity": 0, "raman_active": true, "kinetic_energy": "Cu 54%, Ba 22%"}, {"frequency_cm-1": 95, "symmetry": "E (⊥ c)", "relative_intensity": 0, "raman_active": true, "kinetic_energy": "Cu 80%"}, {"frequency_cm-1": 99, "symmetry": "A2 (∥ c)", "relative_intensity": 0, "raman_active": false, "kinetic_energy": "Cu 50%, Ba 41%"}, {"frequency_cm-1": 105, "symmetry": "E (⊥ c)", "relative_intensity": 3, "raman_active": true, "kinetic_energy": "Ba 65%, Cu 19%"}, {"frequency_cm-1": 110, "symmetry": "E (⊥ c)", "relative_intensity": 0, "raman_active": true, "kinetic_energy": "Cu 69%, Ge 18%"}, {"frequency_cm-1": 112, "symmetry": "A2 (∥ c)", "relative_intensity": 0, "raman_active": false, "kinetic_energy": "Cu 70%"}, {"frequency_cm-1": 131, "symmetry": "A2 (∥ c)", "relative_intensity": 16, "raman_active": false, "kinetic_energy": "Ge 37%, Cu 30%, S 19%"}, {"frequency_cm-1": 137, "symmetry": "E (⊥ c)", "relative_intensity": 9, "raman_active": true, "kinetic_energy": "Cu 40%, Ge 37%, S 17%"}, {"frequency_cm-1": 142, "symmetry": "A1", "relative_intensity": null, "raman_active": true, "kinetic_energy": "Cu 42%, S 37%, Ge 21%"}, {"frequency_cm-1": 146, "symmetry": "A2 (∥ c)", "relative_intensity": 6, "raman_active": false, "kinetic_energy": "Cu 38%, Ge 33%, S 26%"}, {"frequency_cm-1": 146, "symmetry": "E (⊥ c)", "relative_intensity": 0, "raman_active": true, "kinetic_energy": "Cu 34%, Ge 31%, S 28%"}, {"frequency_cm-1": 151, "symmetry": "E (⊥ c)", "relative_intensity": 10, "raman_active": true, "kinetic_energy": "Ge 34%, Cu 30%, S 21%"}, {"frequency_cm-1": 174, "symmetry": "E (⊥ c)", "relative_intensity": 6, "raman_active": true, "kinetic_energy": "S 90%"}, {"frequency_cm-1": 186, "symmetry": "A2 (∥ c)", "relative_intensity": 1, "raman_active": false, "kinetic_energy": "S 82%"}, {"frequency_cm-1": 191, "symmetry": "A1", "relative_intensity": null, "raman_active": true, "kinetic_energy": "S 74%"}, {"frequency_cm-1": 202, "symmetry": "E (⊥ c)", "relative_intensity": 28, "raman_active": true, "kinetic_energy": "S 84%"}, {"frequency_cm-1": 212, "symmetry": "E (⊥ c)", "relative_intensity": 10, "raman_active": true, "kinetic_energy": "S 90%"}, {"frequency_cm-1": 215, "symmetry": "A1", "relative_intensity": null, "raman_active": true, "kinetic_energy": "S 93%"}, {"frequency_cm-1": 221, "symmetry": "A2 (∥ c)", "relative_intensity": 43, "raman_active": false, "kinetic_energy": "S 71%, Ge 22%"}, {"frequency_cm-1": 226, "symmetry": "E (⊥ c)", "relative_intensity": 48, "raman_active": true, "kinetic_energy": "S 83%"}, {"frequency_cm-1": 243, "symmetry": "E (⊥ c)", "relative_intensity": 66, "raman_active": true, "kinetic_energy": "S 87%", "motion": "stretches Cu–S"}, {"frequency_cm-1": 251, "symmetry": "A1", "relative_intensity": null, "raman_active": true, "kinetic_energy": "S 89%", "motion": "stretches Cu–S"}, {"frequency_cm-1": 254, "symmetry": "A2 (∥ c)", "relative_intensity": 36, "raman_active": false, "kinetic_energy": "S 81%", "motion": "stretches Cu–S"}, {"frequency_cm-1": 257, "symmetry": "E (⊥ c)", "relative_intensity": 5, "raman_active": true, "kinetic_energy": "S 88%", "motion": "stretches Cu–S"}, {"frequency_cm-1": 259, "symmetry": "A1", "relative_intensity": null, "raman_active": true, "kinetic_energy": "S 88%", "motion": "stretches Cu–S"}, {"frequency_cm-1": 262, "symmetry": "E (⊥ c)", "relative_intensity": 25, "raman_active": true, "kinetic_energy": "S 86%", "motion": "stretches Cu–S"}, {"frequency_cm-1": 276, "symmetry": "A2 (∥ c)", "relative_intensity": 5, "raman_active": false, "kinetic_energy": "S 92%", "motion": "stretches Cu–S"}, {"frequency_cm-1": 282, "symmetry": "E (⊥ c)", "relative_intensity": 0, "raman_active": true, "kinetic_energy": "S 93%", "motion": "stretches Cu–S"}, {"frequency_cm-1": 343, "symmetry": "E (⊥ c)", "relative_intensity": 0, "raman_active": true, "kinetic_energy": "S 99%", "motion": "stretches Ge–S"}, {"frequency_cm-1": 349, "symmetry": "A1", "relative_intensity": null, "raman_active": true, "kinetic_energy": "S 100%", "motion": "stretches Ge–S"}, {"frequency_cm-1": 368, "symmetry": "A2 (∥ c)", "relative_intensity": 81, "raman_active": false, "kinetic_energy": "S 74%, Ge 26%", "motion": "stretches Ge–S"}, {"frequency_cm-1": 372, "symmetry": "E (⊥ c)", "relative_intensity": 25, "raman_active": true, "kinetic_energy": "S 74%, Ge 25%", "motion": "stretches Ge–S"}, {"frequency_cm-1": 377, "symmetry": "A2 (∥ c)", "relative_intensity": 3, "raman_active": false, "kinetic_energy": "S 75%, Ge 25%", "motion": "stretches Ge–S"}, {"frequency_cm-1": 382, "symmetry": "A1", "relative_intensity": null, "raman_active": true, "kinetic_energy": "S 73%, Ge 27%", "motion": "stretches Ge–S"}, {"frequency_cm-1": 386, "symmetry": "E (⊥ c)", "relative_intensity": 100, "raman_active": true, "kinetic_energy": "S 72%, Ge 28%", "motion": "stretches Ge–S"}, {"frequency_cm-1": 389, "symmetry": "E (⊥ c)", "relative_intensity": 33, "raman_active": true, "kinetic_energy": "S 74%, Ge 26%", "motion": "stretches Ge–S"}]}, "ground_state": {"method": "r²SCAN", "program": "dft", "energy_above_hull_meV_per_atom": 0, "magnetic_order": "none"}, "notes_on_the_results": {"notes": ["The second strongest line, at 368 cm⁻¹, is 81% as strong as the strongest, so a small error could make them change places.", "The Born charges, as means over directions and each element's atoms, are 2.79 for Ba, 0.71 for Cu, 2.88 for Ge and −1.77 for S. A line's dipole needn't follow from the mean Born charges, since their principal values run from 2.28 to 3.41 for Ba, from 2.35 to 3.60 for Ge and from −2.40 to −1.25 for S.", "The remaining notes are on the crystal's structure and ground state.", "The crystal's relaxation began in space group P3_1 with 24 atoms in the primitive cell, and ended within 0.03 Å of the higher symmetry of space group P3_121."]}, "run_times": {"this_property": ["r²SCAN DFPT Γ-point phonons, permittivity and Born charges with their ground state (24 atoms, 50 k-points, further k-points of its own for the field's response): 4.0 min on 16 vCPUs (AMD EPYC)."]}}